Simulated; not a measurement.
{"formula": "BaAgAlF6", "space_group": "P312", "property": "Seebeck coefficient against doping and temperature", "of": {"carriers": "holes"}, "method": {"name": "Boltzmann equation at a constant relaxation time, on HSE06's bands with spin–orbit coupling, as our own script fitted them to its levels and r²SCAN's", "program": "The DFT code and BoltzTraP2 26.3.1", "known_error": "In our only tests with gaps over 1 eV in r²SCAN, on three oxides and TiCoSb, whose gaps reach 2.2 eV, it fell short of all 14 measured coefficients, typically by a third."}, "notes": ["BoltzTraP2 interpolated the bands from 65 k-points that symmetry leaves distinct, and misses further points near the edges by about 1 meV.", "Each mass is that of one parabolic band with as many holes and the same conductivity or Seebeck coefficient.", "The values without an axis are for grains of all orientations side by side.", "While one sign of carrier conducts, the coefficient depends on how the relaxation time changes with energy, and not on its length. The second set of values has scattering in proportion to the density of states, which in doped crystals missed measurements by more, nearly always falling short, and sometimes had the wrong sign.", "Doping only moves the Fermi level in the static crystal's bands, which is crude at 10²¹ per cm³. Phonon drag and polarons are left out, and whether the crystal can be so doped or so heated isn't calculated.", "The remaining notes are on the crystal's structure and ground state.", "r²SCAN puts Cu's and Ag's filled d levels too high, so such a compound's gap is typically 1 to 2 eV too narrow, and can close."], "caution": "Some of these results are doubtful; see the notes after them.", "structure": {"cell": {"a": 5.731, "c": 5.139}, "sites": [["Ag", "1a", 0, 0, 0], ["Ba", "1d", "1/3", "2/3", 0.5], ["Al", "1e", "2/3", "1/3", 0], ["F", "6l", 0.4097, 0.0717, 0.7964]], "relaxed_in": "r²SCAN", "starting_structure": "a calculated one from the Alexandria database"}, "values": {"net_doping_per_cm3": [1e+18, 1e+19, 1e+20, 1e+21], "seebeck_coefficient_microvolt_per_K": {"300 K": [810, 612, 414, 216], "600 K": [856, 657, 458, 259], "900 K": [870, 672, 473, 273]}, "seebeck_coefficient_with_scattering_by_density_of_states_microvolt_per_K": {"300 K": [762, 564, 367, 176], "600 K": [838, 640, 441, 244], "900 K": [861, 663, 464, 264]}, "seebeck_coefficient_by_axis_microvolt_per_K": {"a": {"300 K": [810, 612, 414, 216], "600 K": [856, 657, 459, 259], "900 K": [870, 672, 473, 273]}, "c": {"300 K": [807, 609, 411, 215], "600 K": [850, 652, 453, 253], "900 K": [866, 667, 469, 268]}}, "conductivity_over_relaxation_time_1e18_per_ohm_m_s": {"300 K": [0.00071, 0.0071, 0.07, 0.64], "600 K": [0.00038, 0.0038, 0.038, 0.36], "900 K": [0.00026, 0.0026, 0.026, 0.25]}, "conductivity_over_relaxation_time_by_axis_1e18_per_ohm_m_s": {"a": {"300 K": [0.00099, 0.0099, 0.098, 0.89], "600 K": [0.00053, 0.0053, 0.053, 0.5], "900 K": [0.00037, 0.0037, 0.037, 0.35]}, "c": {"300 K": [0.00015, 0.0015, 0.015, 0.13], "600 K": [7.8e-05, 0.00078, 0.0077, 0.073], "900 K": [5.3e-05, 0.00053, 0.0053, 0.05]}}, "fermi_level_below_the_valence_band_top_eV": {"300 K": [-0.2, -0.14, -0.08, -0.02], "600 K": [-0.45, -0.33, -0.21, -0.09], "900 K": [-0.7, -0.53, -0.35, -0.16]}, "conductivity_mass_in_electron_masses": {"300 K": [40, 40, 40, 44], "600 K": [74, 74, 75, 78], "900 K": [110, 110, 110, 110]}, "seebeck_mass_in_electron_masses": {"300 K": [12, 12, 12, 11], "600 K": [8.2, 8.2, 8.2, 7.9], "900 K": [6.2, 6.2, 6.1, 5.9]}, "highest_power_factor_over_relaxation_time_1e10_W_per_m_K2_s": {"300 K": 3.0, "600 K": 2.4, "900 K": 1.9}, "doping_at_that_power_factor_per_cm3": {"300 K": 1e+21, "600 K": 1e+21, "900 K": 1e+21}, "seebeck_coefficient_at_that_power_factor_microvolt_per_K": {"300 K": 216, "600 K": 259, "900 K": 273}, "gap_of_these_bands_eV": 4.97}, "ground_state": {"method": "r²SCAN", "program": "dft", "energy_above_hull_meV_per_atom": 62, "magnetic_order": "none"}, "notes_on_the_results": {"notes": ["The holes are so heavy that they may hop rather than move in bands, which the calculation assumes.", "The bands are r²SCAN's, corrected by a fit to HSE06's own levels at 53 k-points. Near the edges the fit misses a point that is left out of it by about 1 meV, on average.", "The bands have a gap of 4.97 eV, against a gap of 3.45 eV in r²SCAN with spin–orbit coupling.", "Within 0.3 eV of their top, the valence bands have maxima at A (one valley) and at A (one valley, 0.09 eV lower). Valleys with a barrier of under 15 meV between them count as one.", "The highest power factor is sought among the dopings of 10¹⁷ to 10²¹ per cm³ that give the coefficient the carriers' own sign, and leave the Fermi level within 0.5 eV of the gap. At 300, 600 and 900 K it is still rising at one of those limits."]}, "run_times": {"this_property": ["r²SCAN+SOC single point with band energies, 2 runs (9 atoms, 80 k-points): 14 s (bands at 50 k-points) and 21 s (bands at 44 k-points) on 16 vCPUs (Intel Xeon).", "r²SCAN+SOC single point with band energies, 2 runs (9 atoms, 80 k-points): 20 s (bands at 10 k-points) and 36 s (bands at 3 k-points) on 4 vCPUs (Intel Xeon).", "Gaussian-process model of a hybrid's correction to the bands, 3 runs: 1 to 2 s each on 4 vCPUs (Intel Xeon), summing to 4 s.", "HSE06+SOC single point with band energies, 2 runs (9 atoms, 36 k-points, light settings): 89 s (bands at 19 k-points) and 1.8 min (bands at 24 k-points) on 16 vCPUs.", "BoltzTraP2, band interpolation and Boltzmann transport (9 atoms, 12 bands, 65 irreducible k-points): 6 s on 4 vCPUs (Intel Xeon).", "BoltzTraP2, band interpolation and search for valleys (9 atoms, 12 bands, 65 irreducible k-points): 2 s on 4 vCPUs (Intel Xeon).", "Together these used 67 vCPU-minutes."]}}